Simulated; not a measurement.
{"formula": "Cs2SO4", "space_group": "Pnma", "property": "the electronic and static permittivities, Born charges and optical vibrations at Γ", "method": {"name": "the dielectric response, starting from the crystal as relaxed in PBE+D3", "program": "our DFT code", "run_in": "PBE+D3", "as_run": ["Our DFT code calculated the response to a field and the vibrations at Γ by perturbation theory in PBE+D3, for the relaxed crystal."], "by_quantity": ["birefringence: PBE+D3, of the electrons alone, at long wavelengths; in size", "refractive index: PBE+D3, of the electrons alone, at long wavelengths"], "in_general": "Perturbation theory gives the electronic permittivity and, except in most magnets, the Born charges. Where it can't take the ground state's functional, another stands in. Harmonic vibrations give the ions' part. Against measurements, r²SCAN's electronic permittivity was typically 5% off (HSE06's 2%), at worst 31% high or 66% low, and the top frequency 3%. Across 120 crystals, r²SCAN's static permittivity was typically 4% off below 20, and 21% above. Our DFT code gives the electrons' response and force constants. A repeat uses VASP. Our own scripts take slopes where runs give only forces or Berry phases, impose symmetry and sum rules, find the modes, and apply Gonze and Lee's formulas."}, "notes": ["Our DFT code calculated the response to a field and the vibrations at Γ by perturbation theory in PBE+D3, for the relaxed crystal."], "structure": {"cell": {"a": 8.301, "b": 6.28, "c": 11.019}, "sites": [["Cs", "4c", 0.0105, 0.25, 0.1988], ["Cs", "4c", 0.3261, 0.25, 0.9096], ["S", "4c", 0.2606, 0.25, 0.5827], ["O", "4c", 0.2027, 0.25, 0.4532], ["O", "4c", 0.4406, 0.25, 0.5869], ["O", "8d", 0.1969, 0.0548, 0.6453]], "relaxed_in": "PBE+D3", "starting_structure": "a measured one from the Crystallography Open Database"}, "values": {"electronic_permittivity": 2.55, "static_permittivity": 7.4, "refractive_index": 1.598, "birefringence": 0.007, "lowest_optical_vibration_at_Γ_in_cm⁻¹": 36, "highest_vibration_at_Γ_without_the_longitudinal_shift_in_cm⁻¹": 1091, "highest_vibration_at_Γ_with_the_longitudinal_shift_in_cm⁻¹": 1108}, "notes_on_the_results": {"notes": ["Electronic permittivity ε∞, with the ions held: 2.54 along a, 2.56 along b and 2.55 along c, with a mean of 2.55. Well below the gap and above the vibrations, the mean gives a refractive index of 1.598, and the birefringence is 0.007.", "Born charges in e, as means over directions: Cs1 +1.41, Cs2 +1.36, S +3.23, O1 −1.52 (principal values −2.30, −1.16 and −1.10), O2 −1.45 (principal values −2.24, −1.08 and −1.03), O3 −1.52 (principal values −2.35, −1.12 and −1.08).", "Static permittivity, with the ions free and the cell held: 7.07 along a, 7.79 along b and 7.24 along c, with a mean of 7.37. Of the 4.81 that the ions add to the mean, 1.08 comes from the vibration at 100 cm⁻¹ (kinetic energy 56% O, 25% Cs and 19% S), 0.85 from that at 91 cm⁻¹ (64% O, 23% Cs and 13% S) and 0.69 from that at 79 cm⁻¹ (72% O and 20% Cs). The lowest vibration that adds 0.1 or more is at 67 cm⁻¹ (90% Cs), and adds 0.19. The polar vibrations' mean frequency, weighted by what each adds and taken over inverse squares, is 95 cm⁻¹.", "Optical vibrations at Γ, without the longitudinal shift, run from 36 to 1091 cm⁻¹, and number 81. The lowest one's kinetic energy is 77% Cs and 19% O, and the highest one's 54% O and 46% S. With the field that a long polar wave brings, the highest frequency in any direction is 1108 cm⁻¹."]}, "run_times": {"this_calculation": ["Our DFT code, PBE+D3 DFPT Γ-point phonons, permittivity and Born charges with their ground state (28 atoms, 16 k-points): 3.5 min on 16 vCPUs (AMD EPYC)."]}}